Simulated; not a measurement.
{"formula": "LaSb3", "space_group": "Pm-3m", "property": "electric field gradients and quadrupole couplings", "method": {"name": "r²SCAN+rVV10", "program": "dft", "known_error": "In our tests on 74 crystals, 83 quadrupole couplings of various elements lay typically 10% from the measured ones, and within 25% four times in five, though small ones can be far off."}, "notes": ["The gradients are for atoms at rest. Vzz is the tensor's principal value of largest size. A coupling is the size of eQVzz/h, for the isotope's tabulated quadrupole moment Q (Stone, IAEA, INDC(NDS)-0833, 2021).", "Spin–orbit coupling is left out, which can move the gradients at and beside Sb. In our tests it moved some heavy elements' by next to nothing, and Bi's in Bi₂Se₃ by over half."], "values": {"sites": {"La": {"Vzz_1e21_V_per_m2": 0.0}, "Sb": {"Vzz_1e21_V_per_m2": 29.5, "asymmetry": 0.0, "Vzz_axis": "along ⟨100⟩", "isotope": "121Sb", "quadrupole_coupling_size_MHz": 388, "highest_NQR_line_MHz": 116}}}, "structure": {"cell": {"a": 4.812}, "sites": [["La", "1a", 0, 0, 0], ["Sb", "3c", 0, 0.5, 0.5]], "relaxed_in": "r²SCAN+rVV10", "starting_structure": "a calculated one from the Alexandria database"}, "ground_state": {"method": "r²SCAN+rVV10", "program": "dft", "energy_above_hull_meV_per_atom": 109, "magnetic_order": "none"}, "notes_on_the_results": {"notes": ["Among the atoms of Sb, Vzz lies along 3 different directions.", "By Löwdin's projections, Sb's p orbital along the axis of Vzz holds 0.94 electrons, and the two across it 1.16 each on average. These counts move charge from anions to cations, so they compare only between sites with like neighbours, and to about 0.03 electron. In our tests such counts followed large changes of a gradient, but not always those of about 10%."]}, "run_times": {"this_property": ["r²SCAN+rVV10 single point with electric field gradients (4 atoms, 9,826 k-points): 5 s on 16 vCPUs (AMD EPYC).", "r²SCAN+rVV10 single point with electric field gradients (4 atoms, 3,456 k-points): 14 s on 4 vCPUs (AMD EPYC).", "r²SCAN+rVV10 single point (4 atoms, 2,048 k-points): 10 s on 4 vCPUs (AMD EPYC).", "Together these used 2.9 vCPU-minutes."]}}